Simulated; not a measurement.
{"formula": "ZnFe2(SeO3)4", "space_group": "Pc", "property": "surface energy and band edges", "of": {"face": "(1 1 0)", "terminations": ["Zn (out of ZnO), with O at 0.24 Å, O at 0.61 Å, SeO at 1.55 Å, FeSe (out of Fe2Se) at 1.82 Å and O at 2.00 Å beneath it as cut", "Fe (out of Fe2Se), with O at 0.64 Å, Se at 0.83 Å, 2 O at 1.05 Å, O at 1.42 Å, O (out of ZnO) at 1.75 Å and SeO2 at 2.09 Å beneath it as cut"]}, "method": {"name": "r²SCAN+U (U = 2.5 eV on Fe) on a slab", "program": "dft"}, "notes": ["The cut isn't flat, but goes round some atoms.", "The cut breaks 7.5 Fe–O (2.01 to 2.16 Å) and 2.2 Zn–O (2.01 to 2.03 Å) bonds per nm², for the two new faces together.", "The slab's two sides differ, so its energy and stress are their means, and any pair of numbers is in the order of the terminations.", "With a U, the d or f electrons at a face may have several states, and no other was sought.", "The slab is bare and stoichiometric. A learned potential (PET-OMat) chose its cut and starting positions, from which r²SCAN+U relaxed it, with its middle held.", "The remaining notes are on the crystal's structure and ground state.", "In our tests on oxides, the gap in r²SCAN with a U missed measured ones by 0.5 eV on average, and was about as often too wide as too narrow.", "r²SCAN+U can choose the wrong magnetic order, or give one to a crystal that really has none."], "values": {"mean_surface_energy_J_per_m2": null, "ionisation_energy_eV": null, "electron_affinity_eV": null}, "structure": {"cell": {"a": 8.223, "b": 8.033, "c": 8.091, "beta": 92.26}, "sites": [["Zn", "2a", 0.0002, 0.0997, -0.0005], ["Fe", "2a", 0.1629, 0.2621, 0.4055], ["Fe", "2a", 0.6539, 0.2367, 0.8989], ["Se", "2a", 0.3408, 0.0685, 0.1081], ["Se", "2a", 0.4835, 0.4419, 0.5748], ["Se", "2a", 0.7485, 0.1798, 0.3203], ["Se", "2a", 0.9722, 0.4026, 0.7066], ["O", "2a", 0.046, 0.4688, 0.3573], ["O", "2a", 0.1431, 0.305, 0.6476], ["O", "2a", 0.175, 0.19, 0.165], ["O", "2a", 0.2235, 0.0169, 0.449], ["O", "2a", 0.3886, 0.3361, 0.4132], ["O", "2a", 0.4436, 0.215, 0.0086], ["O", "2a", 0.5855, 0.2795, 0.667], ["O", "2a", 0.6393, 0.008, 0.3497], ["O", "2a", 0.6405, 0.4711, 0.9713], ["O", "2a", 0.7981, 0.164, 0.1148], ["O", "2a", 0.8945, 0.2477, 0.8301], ["O", "2a", 0.9347, 0.1291, 0.4134]], "relaxed_in": "r²SCAN+U (U = 2.5 eV on Fe)", "starting_structure": "a calculated one from the Materials Project", "slab": {"atoms": 114, "thickness_A": 17.2, "surface_cell": {"a": 8.09, "b": 11.5, "gamma": 91.6}}}, "ground_state": {"method": "r²SCAN+U", "program": "dft", "energy_above_hull_meV_per_atom": 1, "magnetic_order": "antiferromagnetic"}, "notes_on_the_results": {"notes": ["The slab, or the cell that it's set against, may not have kept the crystal's state of spins and orbitals, since the slab has under a quarter of that cell's gap. More than 3.5 Å below the face, neighbouring atoms move 1.2 Å against each other as the slab relaxes, so it may no longer be a piece of this crystal. So its figures are unreliable, and none is given as a value."], "on_the_method": {"known_error": "None applies, since it gives no value."}}, "run_times": {"this_property": ["The learned potential PET-OMat, first guess at the structure, which DFT may not use (38 atoms): 19 s on 4 vCPUs (Intel Xeon).", "The learned potential PET-OMat, screening and relaxations of candidate slabs, 6 runs: from 96 s (at most 96 atoms, 1 face) to 7.8 min (at most 200 atoms, 6 faces) on 16 vCPUs (AMD EPYC), summing to 26 min.", "r²SCAN+U relaxation in a fixed cell, 4 runs (spin-polarised, cell with vacuum): from 95 s (76 atoms, 4 k-points, 7 steps) to 20 min (114 atoms, 6 k-points, 13 steps) on 16 vCPUs (AMD EPYC), summing to 32 min.", "r²SCAN+U single point, 23 runs (spin-polarised): from 36 s (38 atoms, 3×3×3 k-mesh) to 40 min (114 atoms, 49 k-points, cell with vacuum) on 16 vCPUs (AMD EPYC), summing to 3.3 h.", "r²SCAN+U single point, 2 runs (114 atoms, 35 k-points, spin-polarised, cell with vacuum): 15 to 22 min each on 32 vCPUs (AMD EPYC).", "r²SCAN+U single point with band energies, 3 runs (spin-polarised): from 37 s (38 atoms, 3×3×3 k-mesh, bands at 1 k-point) to 9.7 min (114 atoms, 12 k-points, bands at 17 k-points, cell with vacuum) on 16 vCPUs (AMD EPYC), summing to 17 min.", "HSE06 single point with band energies (38 atoms, 3×3×3 k-mesh, bands at 4 k-points, spin-polarised): 2.2 min on 32 vCPUs (AMD EPYC).", "HSE06 single point (76 atoms, 4 k-points, spin-polarised, cell with vacuum): 4.2 min on 16 vCPUs (AMD EPYC).", "Together these used 94 vCPU-hours.", "These runs were for 6 cuts of its faces together."]}}